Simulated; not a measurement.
{"formula": "Sc2ZrAs", "space_group": "Cmcm", "property": "plasma frequency and Fermi velocity", "method": {"name": "r²SCAN", "program": "The DFT code and BoltzTraP2 26.3.1", "known_error": "In our tests on 28 metals, its plasma frequencies missed the measured ones by 13% in the median and were mostly too high, most of all in the magnets Fe and FeSn, at 1.7 and 2.6 times the measured."}, "notes": ["BoltzTraP2 interpolated the bands from 585 irreducible k-points. The sums over the Fermi surface are at 300 K, without spin–orbit coupling. The plasma frequency is Drude's, unscreened. All electrons are taken to have one mean free path λ, which isn't calculated. Correlations that make electrons heavier are left out.", "These are the figures of the magnetic order that is given, and can change much with that order."], "caution": "The crystal's structure or ground state is in some doubt; see the notes after the results.", "values": {"plasma_frequency_eV": 2.56, "rms_fermi_velocity_1e5_m_per_s": 2.33, "resistivity_times_mean_free_path_1e-16_ohm_m2": 18.8, "lowest_plasma_frequency_eV": 2.11, "highest_plasma_frequency_eV": 2.85, "resistivity_times_mean_free_path_along_best_axis_1e-16_ohm_m2": 15.0, "resistivity_times_mean_free_path_along_worst_axis_1e-16_ohm_m2": 29.9}, "structure": {"cell": {"a": 4.073, "b": 19.906, "c": 4.144}, "sites": [["Sc", "4c", 0, 0.0636, 0.25], ["Sc", "4c", 0, 0.695, 0.25], ["Zr", "4c", 0, 0.4377, 0.25], ["As", "4c", 0, 0.8322, 0.25]], "relaxed_in": "r²SCAN", "starting_structure": "a calculated one from the Alexandria database"}, "ground_state": {"method": "r²SCAN", "program": "dft", "energy_above_hull_meV_per_atom": 102, "magnetic_order": "antiferromagnetic", "kind_of_order_is_decided_in_this_method": false}, "notes_on_the_results": {"notes": ["The plasma frequency is 2.85 eV along c, 2.68 along a and 2.11 along b, with a root mean square of 2.56. On their own k-mesh, these sums have 0.97 states per eV and atom at the Fermi level.", "The resistivity times λ is 15.0 × 10⁻¹⁶ Ω m² along c, 16.8 along a and 29.9 along b, with a harmonic mean of 18.8.", "The remaining notes are on the crystal's structure and ground state.", "The magnetic order is undecided, since the lowest states are too close to rank with confidence. DFT often gives a metal weak moments that the real one lacks, so this one's may not be real."]}, "run_times": {"this_property": ["r²SCAN single point with band energies, 5 runs (8 atoms, 560 k-points, spin-polarised): from 41 s (bands at 585 k-points) to 79 s (bands at 320 k-points) on 16 vCPUs, summing to 4.5 min.", "BoltzTraP2, band interpolation and Boltzmann transport, 3 runs (8 atoms, 14 bands): from 5 s (96 irreducible k-points) to 6 s (585 irreducible k-points) on 4 vCPUs (AMD EPYC), summing to 16 s.", "Together these used 74 vCPU-minutes."]}}